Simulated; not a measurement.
{"formula": "BaMg2RuGa", "space_group": "P4/mmm", "property": "electric field gradients and quadrupole couplings", "method": {"name": "r²SCAN", "program": "dft", "known_error": "In our tests on 74 crystals, 83 quadrupole couplings of various elements lay typically 10% from the measured ones, and within 25% four times in five, though small ones can be far off."}, "notes": ["The gradients are for atoms at rest. Vzz is the tensor's principal value of largest size. A coupling is the size of eQVzz/h, for the isotope's tabulated quadrupole moment Q (Stone, IAEA, INDC(NDS)-0833, 2021)."], "caution": "Some of these results are doubtful; see the notes after them.", "structure": {"cell": {"a": 5.081, "c": 4.902}, "sites": [["Ba", "1a", 0, 0, 0], ["Mg", "2e", 0, 0.5, 0.5], ["Ru", "1d", 0.5, 0.5, 0.5], ["Ga", "1c", 0.5, 0.5, 0]], "relaxed_in": "r²SCAN", "starting_structure": "a calculated one from the Alexandria database"}, "values": {"sites": {"Ba": {"Vzz_1e21_V_per_m2": 0.63, "asymmetry": 0.0, "isotope": "137Ba", "quadrupole_coupling_size_MHz": 3.58, "highest_NQR_line_MHz": 1.79}, "Mg": {"Vzz_1e21_V_per_m2": -3.45, "asymmetry": 0.21, "isotope": "25Mg", "quadrupole_coupling_size_MHz": 16.6, "highest_NQR_line_MHz": 4.93}, "Ru": {"Vzz_1e21_V_per_m2": -3.93, "asymmetry": 0.0, "isotope": "101Ru", "quadrupole_coupling_size_MHz": 43.7, "highest_NQR_line_MHz": 13.1}, "Ga": {"Vzz_1e21_V_per_m2": -17.0, "asymmetry": 0.0, "Vzz_axis": "along c (towards a neighbouring Ru)", "isotope": "69Ga", "quadrupole_coupling_size_MHz": 70.1, "highest_NQR_line_MHz": 35.1}}}, "ground_state": {"method": "r²SCAN", "program": "dft", "energy_above_hull_meV_per_atom": 53, "magnetic_order": "none"}, "notes_on_the_results": {"notes": ["By Löwdin's projections, Ga's p orbital along the axis of Vzz holds 0.99 electrons, and the two across it 0.76 each on average. These counts move charge from anions to cations, so they compare only between sites with like neighbours, and to about 0.03 electron. In our tests such counts followed large changes of a gradient, but not always those of about 10%.", "At Ba, Mg and Ru, a coarser mesh of k-points may change the gradient by up to a quarter, or by 0.04 × 10²¹ V/m² where it is small."]}, "run_times": {"this_property": ["r²SCAN single point with electric field gradients, 2 runs (5 atoms): 17 s (1,458 k-points) and 27 s (3,168 k-points) on 4 vCPUs (AMD EPYC).", "r²SCAN single point (5 atoms, 686 k-points): 14 s on 4 vCPUs (AMD EPYC).", "Together these used 3.9 vCPU-minutes."]}}